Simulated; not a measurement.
{"formula": "MnTiO3", "space_group": "R-3", "property": "the electronic and static permittivities, Born charges and optical vibrations at Γ", "method": {"name": "the dielectric response, starting from the crystal as relaxed in HSE06+D3", "program": "our DFT code", "run_in": "HSE06+D3", "as_run": ["Our DFT code calculated the response to a field and the vibrations at Γ by perturbation theory in HSE06+D3, for the relaxed crystal, in its magnetic order. The force constants come from a coarser k-mesh than usual, on which soft polar vibrations come out too soft."], "by_quantity": ["birefringence: HSE06+D3, of the electrons alone, at long wavelengths; in size", "refractive index: HSE06+D3, of the electrons alone, at long wavelengths"], "in_general": "Perturbation theory gives the electronic permittivity and, except in most magnets, the Born charges. Where it can't take the ground state's functional, another stands in. Harmonic vibrations give the ions' part. Against measurements, r²SCAN's electronic permittivity was typically 5% off (HSE06's 2%), at worst 31% high or 66% low, and the top frequency 3%. Across 120 crystals, r²SCAN's static permittivity was typically 4% off below 20, and 21% above. Our DFT code gives the electrons' response and force constants. A repeat uses VASP. Our own scripts take slopes where runs give only forces or Berry phases, impose symmetry and sum rules, find the modes, and apply Gonze and Lee's formulas."}, "notes": ["Our DFT code calculated the response to a field and the vibrations at Γ by perturbation theory in HSE06+D3, for the relaxed crystal, in its magnetic order. The force constants come from a coarser k-mesh than usual, on which soft polar vibrations come out too soft."], "caution": "Some of these results are doubtful; see the notes after them.", "values": {"electronic_permittivity": 5.05, "static_permittivity": 20.9, "refractive_index": 2.248, "birefringence": 0.168, "lowest_optical_vibration_at_Γ_in_cm⁻¹": 168, "highest_vibration_at_Γ_without_the_longitudinal_shift_in_cm⁻¹": 712, "highest_vibration_at_Γ_with_the_longitudinal_shift_in_cm⁻¹": 780}, "structure": {"cell": {"a": 5.092, "c": 14.149}, "sites": [["Mn", "6c", 0, 0, 0.1408], ["Ti", "6c", 0, 0, 0.3525], ["O", "18f", 0.0143, 0.3776, 0.9227]], "relaxed_in": "HSE06+D3", "starting_structure": "a measured one from the Crystallography Open Database"}, "notes_on_the_results": {"notes": ["Electronic permittivity ε∞, with the ions held: 5.30 in the plane of a and b and 4.56 along c, with a mean of 5.05. Well below the gap and above the vibrations, the mean gives a refractive index of 2.248, and the birefringence is 0.168, with the lower index for a field along c.", "Born charges in e, as means over directions: Mn +2.62, Ti +5.03 (principal values +3.61, +5.73 and +5.73), O −2.55 (principal values −3.77, −2.47 and −1.41).", "Static permittivity, with the ions free and the cell held: 23.5 in the plane of a and b and 15.8 along c, with a mean of 20.9. Of the 15.8 that the ions add to the mean, 6.48 comes from the vibration at 295 cm⁻¹ (kinetic energy 71% O and 25% Ti), 2.76 from that at 226 cm⁻¹ (55% Mn and 42% O) and 2.19 from that at 421 cm⁻¹ (91% O). The lowest vibration that adds 0.1 or more is at 215 cm⁻¹ (59% Mn, 23% Ti and 18% O), and adds 1.75. The polar vibrations' mean frequency, weighted by what each adds and taken over inverse squares, is 290 cm⁻¹.", "Optical vibrations at Γ, without the longitudinal shift, run from 168 to 712 cm⁻¹, and number 27. The lowest one's kinetic energy is 88% Mn and 10% Ti, and the highest one's 99% O. With the field that a long polar wave brings, the highest frequency in any direction is 780 cm⁻¹, and that vibration's kinetic energy is 68% O and 29% Ti."], "on_the_method": {"caveats": ["D3's coefficients change steeply with this crystal's size, which may have given it a false cell, energy, modulus or magnetic order."]}}, "run_times": {"this_calculation": ["Our DFT code, HSE06+D3 DFPT Γ-point phonons with their ground state (10 atoms, 50 k-points, spin-polarised): 23 min on 16 vCPUs (Intel Xeon).", "Our DFT code, HSE06 single point (10 atoms, 50 k-points, spin-polarised): 30 s on 16 vCPUs (AMD EPYC).", "Our DFT code, HSE06 DFPT permittivity and Born charges with their ground state (10 atoms, 50 k-points, spin-polarised): 2.9 min on 16 vCPUs (AMD EPYC).", "Together these used 7.1 vCPU-hours."]}}